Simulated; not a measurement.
{"film": "amorphous Ga–Zn oxide (Ga:Zn = 1:1)", "defect": "one H in an oxygen vacancy", "method": "Plane-wave PAW DFT in VASP 6.6.1, with the potentials In_d, Ga_d_GW, Zn, O and H, at 450 eV, in a periodic amorphous cell of about 72 metal atoms, made self-consistent at the one k-point (¼, ¼, ¼). Each run begins with a rough one in PBEsol, which in a charged cell gives a BRMIX warning, as it starts from neutral atoms. Every run is a single point at a structure that r²SCAN relaxed in our DFT code, in a cell that a learned potential had quenched. A defect's structure is a minimum from a search about one site. It needn't be the lowest there, nor its charge the stable one. The cell has one defect for about 100 O, and a uniform background cancels any charge. Its O are matched to the perfect film's by the least movement, which also names any vacant site, and a distance from the defect is from the nearest of that site and its H. r²SCAN and LAK are meta-GGAs, and HSE06 is a screened hybrid. A quadrupole coupling, as NMR sees it, is C_Q = eQV_zz/h, where V_zz is the largest principal value in size of the electric field gradient at the nucleus, with the atoms at rest and no spin. η is that tensor's asymmetry, from 0 to 1, and near 1 the sign of C_Q means little. Q is 2.85783 for ²H, −25.58 for ¹⁷O, 772 for ¹¹⁵In, 107 for ⁷¹Ga and 122 for ⁶⁷Zn, in mb (Pyykkö, Mol. Phys. 116, 1328, 2018), the last good to 8%. The cores are frozen, so their polarisation is left out. The atoms described are any H, any hydroxyl's O, the nearest metal to any H on metal and, where electrons are trapped, the nearby metal or pair of metals whose spheres gain most s electrons in r²SCAN. Beside an H, those must also match the metals that hold the electrons in our DFT code. If that leaves no O or no metal, the most changed one is added, which is that within 4 Å whose 1s level the defect moves most, up or down. In, Ga and Zn count as bonded to O within 2.65, 2.35 and 2.5 Å, and to H within 2.45, 2.2 and 2.25, and H to O within 1.3.", "film's_making": "The film is modelled by 8 cubic, periodic and stoichiometric cells of 162 atoms, with no surface and no hydrogen of their own. A learned potential cooled each from a melt, at 10 K/ps from 1,900 to 700 K, at no pressure. r²SCAN relaxed the cells to zero pressure, though a cube keeps a shear stress of about 1 GPa, and aged them: it put a vacancy (neutral, and +2) or a proton at each O, or a hydride beside each metal atom, relaxed, undid that and relaxed again, and kept any form that was over 0.04 eV lower with no O–O or metal–metal bond. A wider search can still find lower ones. A sputtered or ALD film isn't made so, and its structure may differ.", "known_errors": "Against PySCF's r²SCAN with all electrons in 11 small molecules, the gradients at In, Ga and Zn were on average 10 to 12% too small with the usual potentials, and 2 to 4% with semicore ones, which free the next s and p shells. With either they were about 4% too small at O, and 3% too large at H. In four cells of amorphous InGaZnO₄, semicore potentials raised In's by 10%, Ga's by 9% and Zn's by 4%. No value here is corrected for that. In five defects' cells with the usual potentials, a cutoff of 600 eV or four k-points moved an element's in r²SCAN by under 1% on average. No larger cell was tried, and no second code has repeated a film.", "lab_check": "Against seven measured couplings of Zn, Ga and O in crystalline oxides and hydroxides, r²SCAN's median miss was 20%, which misses our bar of 15%, LAK's 20% and HSE06's 18%. r²SCAN's were 20 to 26% too small at three Ga, 43% at the one Zn, and up to 17% too large at three O. With semicore potentials, which we tried afterwards, its median miss was 18%. We found none at In or H, or in a film.", "series": "Quadrupole couplings: single H atoms in oxygen vacancies in amorphous Ga–Zn oxide (Ga:Zn = 1:1)", "cell": {"name": "cell 3, site 128", "atoms_with_no_defect": "Ga36 Zn36 O90", "side_Å": 12.71, "film's_density_g/cm³": 5.17}, "charge": "−1", "hydrogen_is": "H on metal", "metals_about_the_vacant_site_in_the_perfect_film": "GaZn3", "atoms_within_4_Å_of_the_defect_or_described_below,_by_their_numbers_in_this_cell,_xyz_in_Å": "the vacant site: 0.16 -0.42 0.55; H 161: 0.00 0.00 0.00; Zn 44: -0.11 1.50 0.63; Zn 66: -0.92 -1.45 -0.25; O 118: 0.09 -2.16 1.36; Ga 4: 1.83 -1.77 0.67; O 75: 2.39 0.09 1.44; Zn 37: -0.43 -1.05 2.98; O 158: 0.07 2.49 -1.07; O 130: 2.53 -0.83 -0.83; O 150: -2.70 -0.74 -0.32; O 90: -1.96 1.86 1.16; O 135: -2.25 -0.68 2.57; Ga 32: -2.93 0.30 1.19; O 134: 0.84 0.04 -3.06; O 101: -0.56 -2.72 -1.63; Ga 5: 0.94 1.78 -2.51; Ga 6: 1.78 0.94 3.04; O 132: 0.75 2.43 2.07; Ga 28: 3.23 0.88 -0.16; O 124: 1.90 -3.37 -0.35; O 100: 0.12 0.75 3.92; Ga 26: 2.29 -0.97 -2.63; O 137: 2.73 1.65 -1.93; O 149: 3.21 -2.55 1.67; Zn 54: -0.34 -3.86 2.37; Ga 15: 1.35 -1.96 4.37", "about_this_form": ["A wider search in r²SCAN has since found a lower form at this site and charge.", "Its H is bonded as at charge +1, and metals nearby trap the two further electrons. Except in Ga-rich films with no In, such forms nearly always lie over their site's form at +1 in HSE06, even with the Fermi level at the conduction edge."], "nuclei": [{"nucleus": "²H of atom 161", "is": "an H on metal", "neighbours_(and_how_many_O_each_metal_has)": "Zn at 1.63 Å (3 O), Zn at 1.74 Å (3 O); nearest O at 2.55 and 2.71 Å", "C_Q_MHz": {"r²SCAN": 0.075, "LAK": 0.077, "HSE06": 0.078}, "η": {"r²SCAN": 0.16, "LAK": 0.17, "HSE06": 0.16}}, {"nucleus": "¹⁷O of atom 150", "is": "the most changed O within 4 Å", "neighbours_(and_how_many_O_each_metal_has)": "Ga at 1.84 Å (4 O), Zn at 1.92 Å (3 O), Zn at 1.93 Å (4 O)", "from_the_defect_Å": 2.82, "in_the_perfect_film": "Ga at 1.88 Å (4 O), Zn at 1.97 Å (3 O), Ga at 2.12 Å (5 O), Zn at 2.16 Å (4 O)", "moved_from_there_Å": 0.77, "in_the_perfect_film_in_r²SCAN": {"C_Q_MHz": 2.03, "η": 0.22}, "C_Q_MHz": {"r²SCAN": 4.59, "LAK": 4.15, "HSE06": 4.8}, "η": {"r²SCAN": 0.51, "LAK": 0.55, "HSE06": 0.5}}, {"nucleus": "⁶⁷Zn of atom 44", "is": "the nearest metal to an H on metal", "neighbours": "O at 1.92, 1.95 and 1.97 Å; H at 1.63 Å; nearest metal Ga at 3.09 Å", "from_the_defect_Å": 1.63, "in_the_perfect_film": "O at 1.91, 1.92, 1.96 and 2.01 Å; nearest metal Zn at 2.87 Å", "moved_from_there_Å": 0.13, "in_the_perfect_film_in_r²SCAN": {"C_Q_MHz": -12.8, "η": 0.35}, "C_Q_MHz": {"r²SCAN": -16.6, "LAK": -16.8, "HSE06": -17.2}, "η": {"r²SCAN": 0.3, "LAK": 0.29, "HSE06": 0.28}}, {"nucleus": "⁷¹Ga of atom 15", "is": "a metal with a share of the trapped electrons", "neighbours": "O at 1.87, 1.90 and 1.93 Å; nearest metal Zn at 2.43 Å", "from_the_defect_Å": 4.28, "in_the_perfect_film": "O at 1.83, 1.84, 1.85 and 1.88 Å; nearest metal Zn at 2.97 Å", "moved_from_there_Å": 0.27, "s_electrons_gained_in_r²SCAN": 0.12, "in_the_perfect_film_in_r²SCAN": {"C_Q_MHz": 10.4, "η": 0.76}, "C_Q_MHz": {"r²SCAN": -22.6, "LAK": -24.1, "HSE06": -24.1}, "η": {"r²SCAN": 0.49, "LAK": 0.46, "HSE06": 0.49}}, {"nucleus": "⁶⁷Zn of atom 37", "is": "a metal with a share of the trapped electrons", "neighbours": "O at 1.90, 2.03 and 2.11 Å; nearest metal Ga at 2.43 Å", "from_the_defect_Å": 2.58, "in_the_perfect_film": "O at 1.89, 1.96, 1.97 and 2.03 Å; nearest metal Zn at 2.87 Å", "moved_from_there_Å": 0.69, "s_electrons_gained_in_r²SCAN": 0.08, "in_the_perfect_film_in_r²SCAN": {"C_Q_MHz": -17.8, "η": 0.98}, "C_Q_MHz": {"r²SCAN": 34.6, "LAK": 35.2, "HSE06": 35.1}, "η": {"r²SCAN": 0.61, "LAK": 0.63, "HSE06": 0.66}}], "other_atoms_within_4_Å": {"columns": "the atom (and its neighbours), its distance from the defect in Å, C_Q in MHz in the perfect film in r²SCAN, the same here in r²SCAN, LAK and HSE06, and η here in r²SCAN", "rows": ["Zn 66 (3 O and 1 H, was 3 O) 1.70 48.8 24.9 25.3 25.5 0.42", "O 118 (GaZn3, was GaZn2) 1.92 3.50 -3.50 -3.42 -3.67 0.42", "Ga 4 (5 O) 2.15 16.6 -4.3 -4.6 -4.6 0.27", "O 75 (Ga3Zn) 2.46 -3.04 2.78 2.66 2.87 0.86", "O 158 (Ga2Zn) 2.71 5.53 5.33 4.93 5.51 0.47", "O 130 (Ga3, was Ga3Zn) 2.78 -3.02 4.18 3.94 4.33 0.52", "O 90 (Ga2Zn) 2.94 5.38 5.43 5.07 5.61 0.77", "O 135 (GaZn2) 3.15 -4.13 4.67 4.34 4.88 0.73", "Ga 32 (4 O) 3.18 -6.7 8.0 8.0 8.3 0.79", "O 134 (Ga2Zn) 3.18 4.00 5.23 4.85 5.43 0.64", "O 101 (GaZn2) 3.22 4.93 5.23 4.80 5.46 0.66", "Ga 5 (4 O) 3.22 13.7 15.4 15.5 16.0 0.66", "Ga 6 (5 O) 3.26 -16.0 -14.2 -14.3 -14.8 0.57", "O 132 (GaZn3) 3.28 -1.98 1.72 1.67 -1.72 0.97", "Ga 28 (5 O) 3.35 -8.2 8.0 -7.9 8.3 0.99", "O 124 (Ga3Zn, was Ga2Zn) 3.54 4.95 2.87 2.70 3.00 0.43", "O 100 (GaZn3) 3.57 3.86 4.25 4.02 4.34 0.47", "Ga 26 (4 O) 3.62 21.0 16.9 16.9 17.5 0.33", "O 137 (Ga2Zn2) 3.73 -2.37 2.36 2.33 2.39 0.89", "O 149 (Ga2Zn) 3.88 -4.50 -3.91 -3.69 -4.06 0.79", "Zn 54 (4 O) 3.92 26.8 28.8 29.4 29.4 0.30"]}, "run_times": ["r²SCAN ground state, with core levels and field gradients, in VASP, 2 runs (162 atoms): 385 to 754 s each on 16 vCPUs (AMD EPYC, Intel Xeon).", "LAK ground state, with core levels and field gradients, in VASP (162 atoms): 2,965 s on 16 vCPUs (AMD EPYC).", "HSE06 ground state, with core levels and field gradients, in VASP (162 atoms): 3,402 s on 16 vCPUs (Intel Xeon)."]}